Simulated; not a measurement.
{"formula": "Bi4V2O11", "space_group": "P2_1/c", "property": "refractive index and optical absorption", "method": {"name": "r²SCAN by independent particles, moved to HSE06's gap, without excitons, local fields, phonons or spin–orbit coupling", "program": "dft", "known_error": "In our tests on 54 crystals with direct gaps over 1.2 eV, it missed the refractive index measured below the gap by 3% on average, while Abbe numbers were about a quarter too high, and absorption near the edge was often only half the measured."}, "notes": ["If p, d or f levels of Bi form a band edge, spin–orbit coupling mixes them, which can brighten a weak or forbidden transition, though not one that parity forbids, and can shrink the spread between polarisations.", "The onsets share the error of HSE06's gap. In our tests on 25 oxides of early transition metals to which it gave 2 to 4 eV, HSE06 missed the measured gap, mostly an edge of absorption, by 0.4 eV on average, and was usually too wide."], "caution": "Some of these results are doubtful; see the notes after them.", "values": {"refractive_index_at_long_wavelengths": 2.33, "electronic_permittivity": 5.44, "refractive_index_at_589_nm": 2.44, "refractive_index_at_589_nm_by_polarisation": {"at 8° from c": 2.41, "along b": 2.44, "nearly perpendicular to the bc plane": 2.45}, "birefringence_at_long_wavelengths": 0.03, "birefringence_at_589_nm": 0.039, "abbe_number": 17, "onset_of_direct_absorption_at_1_per_μm_eV": 3.62, "onset_above_band_gap_eV": 0.07, "onset_of_direct_absorption_at_10_per_μm_eV": 3.77, "direct_absorption_at_589_nm_per_μm": 0, "efficiency_of_an_ideal_solar_cell_0.5_μm_thick_by_direct_absorption_percent": 0.8}, "measured": ["Measured on Bi2VO5.5 (alloy): refractive index 2.4 (film, at 532 nm).", "Measured on Bi2VO5.5 (alloy): refractive index 2.42 (visible range, exact wavelength not stated; sol-gel film annealed at 650 C, spectroscopic ellipsometry)."], "structure": {"cell": {"a": 8.013, "b": 11.342, "c": 5.7, "beta": 108.52}, "sites": [["Bi", "4e", 0.3385, 0.1267, 0.4811], ["Bi", "4e", 0.3391, 0.6256, 0.3879], ["V", "4e", 0.0184, 0.614, 0.7244], ["O", "2a", 0, 0, 0], ["O", "4e", 0.1136, 0.7256, 0.6288], ["O", "4e", 0.1632, 0.5551, 0.9837], ["O", "4e", 0.1885, 0.1523, 0.7741], ["O", "4e", 0.4946, 0.5059, 0.7468], ["O", "4e", 0.5076, 0.2465, 0.259]], "relaxed_in": "r²SCAN", "starting_structure": "a calculated one from the Alexandria database"}, "ground_state": {"method": "r²SCAN", "program": "dft", "energy_above_hull_meV_per_atom": 6, "magnetic_order": "none"}, "notes_on_the_results": {"notes": ["Every transition is moved up by 0.86 eV, which makes the least direct gap 3.57 eV, as in HSE06. That is also its band gap, to within 0.02 eV.", "The transition across r²SCAN's least direct gap, at Γ, is weak: its Kane energy 2|p|²/m is 0.46 eV, as a mean over polarisations. The first transition at that point whose mean Kane energy is 1 eV or more lies 1.43 eV higher.", "Some polarisation reaches 1 per μm at 3.57 eV, and at 3.74 eV all of them do, a spread of 0.17 eV. The first polarisation lies nearly perpendicular to the bc plane and the last along b, 90° apart.", "Up to 11 eV, the mean ε₂, smoothed by 0.1 eV, has peaks of 3.2 at 4.1 eV, 5.4 at 4.9 eV, 7.7 at 7.3 eV and 8.2 at 8.7 eV.", "Spin–orbit coupling, which is left out, narrows the least direct gap by 0.11 eV, and may move the onsets by as much.", "The remaining notes are on the crystal's structure and ground state.", "Such an estimate is often off by about 10 meV per atom. The estimate rests on a structure that a learned potential relaxed, and DFT didn't.", "Without spin–orbit coupling, a wide gap in r²SCAN of an oxide of Bi is typically within about 10% of the measured edge of absorption."]}, "run_times": {"this_property": ["HSE06 single point with band energies (34 atoms, 24 k-points, bands at 7 k-points): 52 s on 32 vCPUs (AMD EPYC).", "r²SCAN single point with independent-particle optics (34 atoms, 40 k-points, 276 bands, k·p interpolation between the k-points): 80 s on 16 vCPUs (AMD EPYC).", "r²SCAN single point with independent-particle optics (34 atoms, 40 k-points, 1 k-point for the optics, 74 empty bands): 35 s on 16 vCPUs (AMD EPYC).", "Together these used 58 vCPU-minutes."]}}